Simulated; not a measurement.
{"formula": "CaCo2(PO4)2", "space_group": "C2/c", "property": "magnetic ground state among collinear orders", "method": {"name": "r²SCAN+U (U = 2.3 eV on Co)", "program": "dft", "known_error": "On oxides and halides with a U in our tests, it told rightly whether a magnet has a net moment or is an antiferromagnet in 158 of 184, missed measured ordered moments by 0.3 μB on average, and gave an order to 10 of 11 that really have none. Its competing phases and elements may have used any of our builds. Put on one zero, their energies agreed within 0.13 meV per atom in nine of ten, but about one magnetic run in fifty ended in another state."}, "notes": ["The moments are spins alone, and a site's is that within a sphere whose radius is about 0.4 of its atom's shortest bond.", "A label such as Co1 counts that element's sites, in the structure's order.", "In our tests on oxides, the gap in r²SCAN with a U missed measured ones by 0.5 eV on average, and was about as often too wide as too narrow."], "caution": "Some of these results are doubtful; see the notes after them.", "structure": {"cell": {"a": 16.36, "b": 5.072, "c": 17.438, "beta": 119.32}, "sites": [["Ca", "8f", 0.1657, 0.1614, 0.1493], ["Co", "4c", 0.25, 0.25, 0], ["Co", "4e", 0, 0.0504, 0.25], ["Co", "8f", 0.0923, 0.1993, 0.4615], ["P", "8f", 0.0169, 0.2948, 0.6084], ["P", "8f", 0.2127, 0.2198, 0.3689], ["O", "8f", 0.0281, 0.403, 0.116], ["O", "8f", 0.0623, 0.1544, 0.6982], ["O", "8f", 0.0878, 0.2207, 0.9471], ["O", "8f", 0.0715, 0.1854, 0.564], ["O", "8f", 0.1104, 0.2286, 0.3512], ["O", "8f", 0.2217, 0.309, 0.2902], ["O", "8f", 0.229, 0.0869, 0.5537], ["O", "8f", 0.2467, 0.4413, 0.1012]], "relaxed_in": "r²SCAN+U (U = 2.3 eV on Co)", "starting_structure": "a calculated one from the Materials Project"}, "values": {"magnetic_order": "ferrimagnetic", "kind_of_order_is_decided_in_this_method": false, "net_moment_μB_per_formula_unit": 3.0, "magnetisation_T": 0.22, "site_moments_μB": {"Co1": 2.62, "Co2": -2.54, "Co3": 2.57, "O2": -0.03, "O3": 0.05, "O4": 0.03, "O7": 0.05, "O8": 0.03}, "list_of_orders": [{"order": "spins opposed in half of the Co1–Co3 pairs at 3.26 Å, all of the Co2–Co3 pairs at 3.32 Å and half of the Co3–Co3 pairs at 4.36 Å", "energy_meV_per_magnetic_atom": -4.9}, {"order": "spins opposed in all of the Co1–Co3 pairs at 3.26 Å, all of the Co2–Co3 pairs at 3.32 Å and half of the Co3–Co3 pairs at 4.36 Å", "energy_meV_per_magnetic_atom": -4.2}, {"order": "the ground state's order (spins opposed in none of the Co1–Co3 pairs at 3.26 Å, all of the Co2–Co3 pairs at 3.32 Å and none of the Co3–Co3 pairs at 4.36 Å)", "energy_meV_per_magnetic_atom": -4.2}, {"order": "parallel spins", "energy_meV_per_magnetic_atom": 0}]}, "ground_state": {"method": "r²SCAN+U", "program": "dft", "energy_above_hull_meV_per_atom": 6}, "notes_on_the_results": {"notes": ["By their coarse meshes of k-points, the list's energies can be several meV off.", "The crystal's relaxation moved far from the starting structure.", "The crystal lies 6 meV per atom above another structure of this formula, one built by analogy with a form of CaZn₂P₂O₈, in space group P-1.", "The magnetic order is undecided, since the lowest states are too close to rank with confidence. One of them has opposed spins and no net moment, and the values are for another. Spins are parallel out to 3.26 Å, and opposed in all of the Co2–Co3 pairs at 3.32 Å and in none of the Co1–Co3 pairs at 3.64 Å.", "No state is clearly lower than this one, of those found from 43 collinear starts. The list's distances and energies, per Co, are from rougher runs with fewer k-points, on the structure relaxed from parallel spins. With the full k-points, and relaxed only where that promised a gain, this state lies 4.2 meV per Co below parallel spins. Relaxing this order promised next to no gain, so its structure is the one to which the parallel start relaxed. The gap depends on the order: in r²SCAN+U and on the same k-points, another state, with opposed spins and no net moment, has a gap that is 0.10 eV wider. The list leaves out further states, from −4.1 up.", "The electrons with a U may settle in several states, and this is the lowest that a search found in this cell."]}}